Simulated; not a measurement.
{"formula": "Mn2RhPt", "space_group": "I4/mmm", "property": "magnetic ground state among collinear orders", "method": {"name": "r²SCAN", "program": "dft", "known_error": "On metals of V to Ni other than oxides and halides in our tests, it told rightly whether a magnet has a net moment or is an antiferromagnet in 82 of 96, made strong magnets' net moments 14% too large on average, and gave moments to 13 of 22 that have no magnetic order. Its competing phases and elements may have used any of our builds. Put on one zero, their energies agreed within 0.13 meV per atom in nine of ten, but about one magnetic run in fifty ended in another state."}, "notes": ["The moments are spins alone, and a site's is that within a sphere whose radius is about 0.4 of its atom's shortest bond.", "The values with spin–orbit coupling rest on a further run, with no atom moved and the spins started along c. All the others leave it out.", "Plain r²SCAN's moments in the antiferromagnetic metals that we tested were about right where the measured ones are large, but 1 to 2 μB too high where those are about 2 μB or less. Plain r²SCAN also gives moments, small or large, to many metals that have no magnetic order.", "r²SCAN's large moments on Mn made several metals' volumes over 5% too large in our tests."], "caution": "Some of these results are doubtful; see the notes after them.", "values": {"magnetic_order": "antiferromagnetic", "kind_of_order_is_decided_in_this_method": true, "net_moment_μB_per_formula_unit": 0.0, "site_moments_μB": {"Mn": [3.91, -3.91]}, "with_spin_orbit": {"sizes_of_spin_moments_μB": {"Mn": 3.89}}, "without_it_on_the_same_k_points": {"sizes_of_spin_moments_μB": {"Mn": 3.91}}, "list_of_orders": [{"order": "parallel spins", "energy_meV_per_magnetic_atom": 0}, {"order": "spins opposed in half of the Mn–Mn pairs at 3.07 Å", "energy_meV_per_magnetic_atom": 39}, {"order": "the ground state's order (spins opposed in 2/3 of the Mn–Mn pairs at 3.07 Å)", "energy_meV_per_magnetic_atom": 99}, {"order": "spins opposed in 1/3 of the Mn–Mn pairs at 3.07 Å", "energy_meV_per_magnetic_atom": 106}, {"order": "spins opposed in all of the Mn–Mn pairs at 3.07 Å", "energy_meV_per_magnetic_atom": 112}]}, "structure": {"cell": {"a": 3.955, "c": 7.262}, "sites": [["Mn", "4d", 0, 0.5, 0.25], ["Rh", "2a", 0, 0, 0], ["Pt", "2b", 0, 0, 0.5]], "relaxed_in": "r²SCAN", "starting_structure": "a calculated one from the Open Quantum Materials Database"}, "ground_state": {"method": "r²SCAN", "program": "dft", "energy_above_hull_meV_per_atom": 2}, "notes_on_the_results": {"notes": ["By their coarse meshes of k-points, the list's energies can be several meV off.", "The crystal's relaxation began in space group Fm-3m with 4 atoms in the primitive cell, and didn't keep that symmetry.", "Spins are opposed in all of the Mn–Mn pairs at 2.80 Å and in none at 3.63 Å. The spins form alternating (100) layers, 2.0 Å apart. In the usual cubic axes of the undistorted crystal, they are (110) layers.", "This is the lowest state found from seven collinear starts. The list's distances and energies, per Mn, are from rougher runs with fewer k-points, on the structure relaxed from parallel spins. With the two compared states relaxed and with the full k-points, this state lies 12.2 meV per Mn below parallel spins. The list leaves out further states, from +73 up.", "This order ends lower than in the list, after a relaxation that strains the crystal by up to 16.9%."]}}